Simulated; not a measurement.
{"formula": "Fe3Ga", "space_group": "Fm-3m", "property": "the elastic constants, and the bulk, shear and Young's moduli", "method": {"name": "small strains, starting from the crystal as relaxed in optB88-vdW", "program": "VASP 6.6.1", "run_in": "optB88-vdW", "as_run": ["VASP strained the relaxed crystal, in optB88-vdW."], "in_general": "The cell is strained slightly along each independent direction, its atoms are relaxed, and the elastic constants are read from the stresses, in the ground state's own method and magnetic order. The moduli are Hill's means for a dense polycrystal at 0 K. They say how a perfect crystal gives at first, and nothing of when it yields or breaks. Our DFT code, VASP or ABINIT gives the forces and stresses, and our own scripts fit the constants to them. Outside our DFT code they also relax the atoms, and they correct VASP's stress for its cutoff.", "caveats": ["Fe–Ga crystals of this composition are usually body-centred cubic, and only partly ordered. This is their fully ordered form, in Fm-3m, with the same cubic axes."]}, "notes": ["VASP strained the relaxed crystal, in optB88-vdW."], "caution": "Some of these results are doubtful; see the notes after them.", "values": {"bulk_modulus_in_GPa": 176, "shear_modulus_in_GPa": 49, "Young's_modulus_in_GPa": 134}, "structure": {"cell": {"a": 5.74}, "sites": [["Fe", "4a", 0, 0, 0], ["Fe", "8c", 0.25, 0.25, 0.25], ["Ga", "4b", 0.5, 0.5, 0.5]], "relaxed_in": "optB88-vdW", "starting_structure": "a calculated one from the Materials Project"}, "notes_on_the_results": {"notes": ["Elastic constants in GPa (atoms relaxed under strains of about 2%): C₁₁ = 186, C₁₂ = 171, C₄₄ = 128.", "A polycrystal, by Hill's mean: bulk modulus 176 GPa, shear modulus 48.7 GPa, Young's modulus 134 GPa, Poisson's ratio 0.37. The crystal is so anisotropic that the mean is only a rough guide, since Reuss's and Voigt's bounds put the shear modulus between 17.3 and 80.0 GPa."]}, "run_times": {"this_calculation": ["The learned potential PET-OMat, finite-difference Hessian to precondition DFT's relaxation, 3 runs (4 atoms): 1 to 11 s each on 4 vCPUs (AMD EPYC), summing to 21 s.", "VASP, optB88-vdW relaxation in a fixed cell for the elastic constants, 3 runs (4 atoms, 18×18×18 k-mesh, spin-polarised): from 2.7 min (1 step) to 18 min (2 steps) on 16 vCPUs (Intel Xeon), summing to 35 min.", "Together these used 9.4 vCPU-hours."]}}